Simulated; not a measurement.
{"formula": "C4H12N2O9SU", "space_group": "C2/m", "property": "electric field gradients and quadrupole couplings", "method": {"name": "r²SCAN+rVV10", "program": "dft", "known_error": "In our tests on 74 crystals, 83 quadrupole couplings of various elements lay typically 10% from the measured ones, and within 25% four times in five, though small ones can be far off."}, "notes": ["The gradients are for atoms at rest. Vzz is the tensor's principal value of largest size. A coupling is the size of eQVzz/h, for the isotope's tabulated quadrupole moment Q (Stone, IAEA, INDC(NDS)-0833, 2021). A site's number counts its element's sites in the structure's order. The gradients are calculated with harder PAW data than usual, which can change the gradients at elements other than U by about a tenth.", "Spin–orbit coupling is left out, which can move the gradients at and beside U. In our tests it moved some heavy elements' by next to nothing, and Bi's in Bi₂Se₃ by over half.", "Our tests had no ²H, and no ¹⁴N in a molecule. Where water or a CH₃, NH₃ or NH₄ group turns, a measured coupling is an average, and can be far smaller.", "The remaining notes are on the crystal's structure and ground state.", "The gap in r²SCAN+rVV10 is typically 20 to 30% too narrow, by our tests.", "With spin–orbit coupling a gap in r²SCAN+rVV10 is usually too narrow, so it needn't be nearer the real one than the gap without."], "caution": "Some of these results are doubtful; see the notes after them.", "values": {"sites": {"N1": {"Vzz_1e21_V_per_m2": 0.65, "asymmetry": 0.11, "isotope": "14N", "quadrupole_coupling_size_MHz": 0.319, "highest_NQR_line_MHz": 0.248}, "N2": {"Vzz_1e21_V_per_m2": -0.34, "asymmetry": 0.5, "isotope": "14N", "quadrupole_coupling_size_MHz": 0.167, "highest_NQR_line_MHz": 0.146}, "H1": {"Vzz_1e21_V_per_m2": 2.69, "asymmetry": 0.08, "isotope": "2H", "quadrupole_coupling_size_MHz": 0.186, "highest_NQR_line_MHz": 0.143}, "H2": {"Vzz_1e21_V_per_m2": 2.63, "asymmetry": 0.1, "isotope": "2H", "quadrupole_coupling_size_MHz": 0.182, "highest_NQR_line_MHz": 0.141}, "H3": {"Vzz_1e21_V_per_m2": 2.59, "asymmetry": 0.1, "isotope": "2H", "quadrupole_coupling_size_MHz": 0.179, "highest_NQR_line_MHz": 0.139}, "H4": {"Vzz_1e21_V_per_m2": 2.62, "asymmetry": 0.09, "isotope": "2H", "quadrupole_coupling_size_MHz": 0.181, "highest_NQR_line_MHz": 0.139}, "H5": {"Vzz_1e21_V_per_m2": 2.62, "asymmetry": 0.09, "isotope": "2H", "quadrupole_coupling_size_MHz": 0.181, "highest_NQR_line_MHz": 0.14}, "H6": {"Vzz_1e21_V_per_m2": 2.65, "asymmetry": 0.09, "isotope": "2H", "quadrupole_coupling_size_MHz": 0.183, "highest_NQR_line_MHz": 0.142}, "H7": {"Vzz_1e21_V_per_m2": 2.61, "asymmetry": 0.09, "isotope": "2H", "quadrupole_coupling_size_MHz": 0.18, "highest_NQR_line_MHz": 0.14}, "U": {"Vzz_1e21_V_per_m2": 101, "asymmetry": 0.1, "Vzz_axis": "towards a neighbouring O"}, "C1": {"Vzz_1e21_V_per_m2": 4.18, "asymmetry": 0.02}, "C2": {"Vzz_1e21_V_per_m2": 4.25, "asymmetry": 0.06}, "C3": {"Vzz_1e21_V_per_m2": 4.47, "asymmetry": 0.04}, "O1": {"Vzz_1e21_V_per_m2": -20.2, "asymmetry": 0.89, "isotope": "17O", "quadrupole_coupling_size_MHz": 12.5, "highest_NQR_line_MHz": 3.36}, "O2": {"Vzz_1e21_V_per_m2": 0.5, "asymmetry": 0.96, "isotope": "17O", "quadrupole_coupling_size_MHz": 0.313, "highest_NQR_line_MHz": 0.083}, "O3": {"Vzz_1e21_V_per_m2": 0.31, "asymmetry": 0.02, "isotope": "17O", "quadrupole_coupling_size_MHz": 0.19, "highest_NQR_line_MHz": 0.057}, "O4": {"Vzz_1e21_V_per_m2": 13.7, "asymmetry": 0.08, "isotope": "17O", "quadrupole_coupling_size_MHz": 8.49, "highest_NQR_line_MHz": 2.54}, "O5": {"Vzz_1e21_V_per_m2": 12.1, "asymmetry": 0.0, "isotope": "17O", "quadrupole_coupling_size_MHz": 7.48, "highest_NQR_line_MHz": 2.24}, "O6": {"Vzz_1e21_V_per_m2": 20.7, "asymmetry": 0.52, "isotope": "17O", "quadrupole_coupling_size_MHz": 12.8, "highest_NQR_line_MHz": 3.67}, "O7": {"Vzz_1e21_V_per_m2": 13.8, "asymmetry": 0.13, "isotope": "17O", "quadrupole_coupling_size_MHz": 8.55, "highest_NQR_line_MHz": 2.56}, "S": {"Vzz_1e21_V_per_m2": -3.64, "asymmetry": 0.06, "isotope": "33S", "quadrupole_coupling_size_MHz": 6.11, "highest_NQR_line_MHz": 3.06}}}, "structure": {"cell": {"a": 20.684, "b": 6.938, "c": 8.227, "beta": 96.12}, "sites": [["N", "4i", 0.0089, 0, 0.1945], ["N", "4i", 0.376, 0, 0.1666], ["H", "4i", 0.3781, 0, 0.9119], ["H", "4i", 0.3968, 0, 0.4234], ["H", "8j", 0.0466, 0.3712, 0.6853], ["H", "8j", 0.0574, 0.3705, 0.9757], ["H", "8j", 0.1356, 0.1973, 0.8336], ["H", "8j", 0.1927, 0.3289, 0.7288], ["H", "8j", 0.1997, 0.3289, 0.947], ["U", "4i", 0.1424, 0, 0.3557], ["C", "4i", 0.4129, 0, 0.0205], ["C", "4i", 0.4235, 0, 0.3168], ["C", "8j", 0.1662, 0.3246, 0.8359], ["O", "4i", 0.0456, 0, 0.8767], ["O", "4i", 0.1093, 0, 0.546], ["O", "4i", 0.1726, 0, 0.1623], ["O", "4i", 0.2486, 0, 0.4825], ["O", "4i", 0.2641, 0, 0.7809], ["O", "8j", 0.0395, 0.1553, 0.2337], ["O", "8j", 0.1613, 0.3295, 0.3792], ["S", "4i", 0.2956, 0, 0.6333]], "relaxed_in": "r²SCAN+rVV10", "starting_structure": "a measured one from the Crystallography Open Database"}, "ground_state": {"method": "r²SCAN+rVV10", "program": "dft", "energy_above_hull_meV_per_atom": 292, "magnetic_order": "none"}, "notes_on_the_results": {"notes": ["Where the asymmetry is near 1, Vzz's sign and axis say little."]}, "run_times": {"this_property": ["r²SCAN+rVV10 single point with electric field gradients (58 atoms, 72 k-points, 800 eV cutoff): 3.5 min on 16 vCPUs (Intel Xeon)."]}}